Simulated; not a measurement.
{"formula": "Cu3NbSe4", "space_group": "P-43m", "property": "electronic permittivity and Born charges", "method": {"name": "HSE06 perturbation theory, with the ions held, on the structure from r²SCAN", "program": "dft", "known_error": "In our tests of HSE06 on 19 crystals without moments, the electronic permittivity was typically 2% from the measured one, and at worst 35% too low."}, "notes": ["The indices and the reflectance, at normal incidence, hold well below the gap and above the vibrations, and the polarisability is by Clausius and Mossotti's relation.", "Tensors have x along a and y in the plane of a and b, and a Born tensor is that of the atom at its site's listed position, with a row for each direction of the field.", "The structure's stability wasn't tested in HSE06.", "The remaining notes are on the crystal's structure and ground state.", "r²SCAN puts Cu's and Ag's filled d levels too high, so such a compound's gap is typically 0.6 to 1.1 eV too narrow, and can close."], "values": {"electronic_permittivity": 6.25, "refractive_index": 2.5, "principal_refractive_indices": [2.5, 2.5, 2.5], "birefringence": 0.0, "reflectance_below_the_gap": 0.184, "electronic_polarisability_Å3_per_formula_unit": 27.6, "electronic_permittivity_tensor": [[6.25, 0, 0], [0, 6.25, 0], [0, 0, 6.25]], "born_charges_e": [{"site": "Cu", "mean": 0.23, "tensor": [[0.11, 0, 0], [0, 0.29, 0], [0, 0, 0.29]]}, {"site": "Nb", "mean": 1.9}, {"site": "Se", "mean": -0.64, "tensor": [[-0.64, -0.5, -0.5], [-0.5, -0.64, -0.5], [-0.5, -0.5, -0.64]]}]}, "structure": {"cell": {"a": 5.663}, "sites": [["Cu", "3c", 0, 0.5, 0.5], ["Nb", "1b", 0.5, 0.5, 0.5], ["Se", "4e", 0.2505, 0.2505, 0.2505]], "relaxed_in": "r²SCAN", "starting_structure": "a calculated one from the Materials Project"}, "ground_state": {"method": "r²SCAN", "program": "dft", "energy_above_hull_meV_per_atom": 0, "magnetic_order": "none"}, "run_times": {"this_property": ["HSE06 single point (8 atoms, 32 k-points): 44 s on 16 vCPUs (AMD EPYC).", "HSE06 DFPT permittivity and Born charges with their ground state (8 atoms, 32 k-points, 144-point k-mesh for the field's response in a reduced basis, 3×3×3 k-mesh for the exact exchange in that response): 8.8 min on 16 vCPUs (Intel Xeon).", "Together these used 2.6 vCPU-hours."]}}